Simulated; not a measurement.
{"formula": "BaInOsO6", "space_group": "P312", "property": "Mössbauer parameters", "of": {"nucleus": "189Os"}, "method": {"name": "r²SCAN", "program": "dft", "known_error": "These runs use the DFT code's usual PAW data, as the ground state did."}, "notes": ["The parameters are for atoms at rest. Velocities are for the γ ray of 36.2 keV. The coupling is eQVzz, for the ground level's tabulated quadrupole moment Q of +860 mb (Stone, IAEA, INDC(NDS)-0833, 2021).", "The hyperfine field rests on the calculated magnetic order, leaves out its orbital and dipolar parts, which can be as large, and isn't given as a value. It has hardly been tested at this nucleus, and may be several times off.", "The isomer shift is against a source of ¹⁸⁹Ir, from the density at the nucleus by a straight line that is fitted to the measured shifts of 5 sites. So few sites, none of them in an alloy, make the known error itself unsure, and three of them are complex ions, which we calculated in salts of our own choice. We haven't compared this nucleus's calculated couplings with measured ones.", "Spin–orbit coupling is left out, which can move the gradients at and beside In and Os. In our tests it moved some heavy elements' by next to nothing, and Bi's in Bi₂Se₃ by over half.", "The gradients are those of the magnetic state, whose order, uneven filling of the orbitals or slight distortion can give a site a gradient or an asymmetry that the structure's symmetry forbids.", "The gradient at Os depends on how its open d shell is filled, which spin–orbit coupling, left out here, can change. In our tests on four salts of Fe with nearly degenerate d orbitals, the splittings were mostly 1.6 to 3 times too large.", "The remaining notes are on the crystal's structure and ground state.", "The magnetic orders were compared without spin–orbit coupling, which is strong on Os, and can change which is lowest.", "r²SCAN can choose the wrong magnetic order, or give one to a crystal that really has none."], "caution": "The crystal's structure or ground state is in some doubt; see the notes after the results.", "structure": {"cell": {"a": 5.49, "c": 5.488}, "sites": [["Ba", "1a", 0, 0, 0], ["In", "1d", "1/3", "2/3", 0.5], ["Os", "1f", "2/3", "1/3", 0.5], ["O", "6l", 0.4125, 0.0352, 0.7004]], "relaxed_in": "r²SCAN", "starting_structure": "a calculated one from the Alexandria database"}, "values": {"sites": {"Os": {"isomer_shift_mm_per_s": -1.85, "quadrupole_coupling_mm_per_s": -27.99, "Vzz_1e21_V_per_m2": -39.3, "asymmetry": 0.21, "Vzz_axis": "along c", "contact_hyperfine_field_T": null}}}, "ground_state": {"method": "r²SCAN", "program": "dft", "energy_above_hull_meV_per_atom": 75, "magnetic_order": "antiferromagnetic"}, "notes_on_the_results": {"notes": ["At Os the calculation gives a contact hyperfine field of size 31.9 T.", "By Löwdin's projections in the DFT code, Os's d orbitals hold 5.45 electrons, and dxy + dx²−y² − (dxz + dyz)/2 − dz² is −0.29, with z along the axis of Vzz. These counts move charge from anions to cations, so they compare only between sites with like neighbours, and to about 0.03 electron. A positive imbalance makes Vzz more positive, but uneven p orbitals, which aren't counted, often outweigh it.", "The remaining notes are on the crystal's structure and ground state.", "In its magnetic order, a distortion shifts atoms by up to 0.01 Å, which is averaged out in the structure that is given.", "Without a U, the gap in r²SCAN of a compound with moments on an open d shell can be several times too narrow."]}, "run_times": {"this_property": ["r²SCAN single point with electric field gradients (18 atoms, 384 k-points, spin-polarised): 2.5 min on 16 vCPUs (Intel Xeon).", "r²SCAN single point (18 atoms, 384 k-points, spin-polarised): 1.8 min on 16 vCPUs (Intel Xeon).", "Together these used 69 vCPU-minutes."]}}